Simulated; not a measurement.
{"formula": "Fe4Pd15Bi", "space_group": "P4/mmm", "property": "plasma frequency and Fermi velocity", "method": {"name": "r²SCAN", "program": "The DFT code and BoltzTraP2 26.3.1", "known_error": "In our tests on 28 metals, its plasma frequencies missed the measured ones by 13% in the median and were mostly too high, most of all in the magnets Fe and FeSn, at 1.7 and 2.6 times the measured."}, "notes": ["BoltzTraP2 interpolated the bands from 1197 irreducible k-points. The sums over the Fermi surface are at 300 K, without spin–orbit coupling. The plasma frequency is Drude's, unscreened. All electrons are taken to have one mean free path λ, which isn't calculated. Correlations that make electrons heavier are left out.", "These are the figures of the magnetic order that is given, and can change much with that order.", "The remaining notes are on the crystal's structure and ground state.", "r²SCAN puts the magnetic metals Cr, Fe and Co too low in energy beside many of their compounds, so one that has been made can seem unstable, most of all where that element is among its competing phases.", "r²SCAN can give a metal moments that are too large, or that the real one lacks, and can choose the wrong order."], "caution": "The crystal's structure or ground state is in some doubt; see the notes after the results.", "structure": {"cell": {"a": 3.92, "c": 19.468}, "sites": [["Fe", "2g", 0, 0, 0.2091], ["Fe", "2g", 0, 0, 0.4027], ["Pd", "1c", 0.5, 0.5, 0], ["Pd", "2e", 0, 0.5, 0.5], ["Pd", "2h", 0.5, 0.5, 0.2084], ["Pd", "2h", 0.5, 0.5, 0.403], ["Pd", "4i", 0, 0.5, 0.1119], ["Pd", "4i", 0, 0.5, 0.3059], ["Bi", "1a", 0, 0, 0]], "relaxed_in": "r²SCAN", "starting_structure": "a calculated one from the Alexandria database"}, "values": {"plasma_frequency_eV": 3.19, "rms_fermi_velocity_1e5_m_per_s": 3.75, "resistivity_times_mean_free_path_1e-16_ohm_m2": 24.6, "lowest_plasma_frequency_eV": 2.77, "highest_plasma_frequency_eV": 3.39, "resistivity_times_mean_free_path_along_best_axis_1e-16_ohm_m2": 21.4, "resistivity_times_mean_free_path_along_worst_axis_1e-16_ohm_m2": 35.2, "spin_polarisation_of_current_percent": 64}, "ground_state": {"method": "r²SCAN", "program": "dft", "energy_above_hull_meV_per_atom": 12, "magnetic_order": "ferromagnetic", "kind_of_order_is_decided_in_this_method": false}, "notes_on_the_results": {"notes": ["The plasma frequency is 3.39 eV in the ab plane and 2.77 along c, with a root mean square of 3.19.", "The resistivity times λ is 21.4 × 10⁻¹⁶ Ω m² in the ab plane and 35.2 along c, with a harmonic mean of 24.6.", "The mean plasma frequency is 2.89 eV for the majority spin and 1.35 eV for the minority spin, which add in squares. In these sums the two spins have 0.11 and 0.31 states per eV and atom, with root-mean-square velocities of 6.58 and 1.85 × 10⁵ m/s. With one relaxation time, the current's spin polarisation is 64%, in favour of the majority spin.", "The remaining notes are on the crystal's structure and ground state.", "The magnetic order is undecided, since the lowest states are too close to rank with confidence."]}, "run_times": {"this_property": ["r²SCAN single point with band energies, 20 runs (20 atoms, 784 k-points, spin-polarised): from 90 s (bands at 44 k-points) to 3.7 min (bands at 199 k-points) on 16 vCPUs (Intel Xeon), summing to 55 min.", "BoltzTraP2, band interpolation and Boltzmann transport, 5 runs (20 atoms): from 6 s (33 bands, 44 irreducible k-points) to 29 s (33 bands, 1,197 irreducible k-points) on 4 vCPUs, summing to 66 s.", "Together these used 15 vCPU-hours."]}}